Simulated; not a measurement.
{"formula": "ZrPO4", "space_group": "Cm", "property": "band gap under pressure", "method": {"name": "r²SCAN, from cells of slightly less and more volume with the shape and atoms relaxed, at 0 K", "program": "dft", "known_error": "In our tests of r²SCAN on nine mostly stiff crystals without moments, the gap's dE/d ln V was on average 1.0 eV from the measured one and its dE/dP 7 meV per GPa, though a soft crystal's error per GPa can be many times that."}, "notes": ["The remaining notes are on the crystal's structure and ground state.", "The gap in r²SCAN is typically 20 to 30% too narrow, by our tests."], "caution": "Some of these results are doubtful; see the notes after them.", "structure": {"cell": {"a": 8.565, "b": 6.599, "c": 6.185, "beta": 109.15}, "sites": [["Zr", "2a", 0, 0, 0], ["Zr", "2a", 0.4733, 0, 0.2311], ["P", "2a", 0.5508, 0, 0.7903], ["P", "2a", 0.9175, 0, 0.429], ["O", "2a", 0.0234, 0, 0.6782], ["O", "2a", 0.239, 0, 0.1656], ["O", "2a", 0.7348, 0, 0.3938], ["O", "2a", 0.7423, 0, 0.8785], ["O", "4b", -0.0001, 0.3249, 0.943], ["O", "4b", 0.4681, 0.3206, 0.3028]], "relaxed_in": "r²SCAN", "starting_structure": "a calculated one from the Alexandria database"}, "values": {"gap_slope_with_pressure_meV_per_GPa": null, "gap_slope_with_log_volume_eV": null, "least_direct_gap_slope_with_log_volume_eV": -3.54, "hydrostatic_bulk_modulus_GPa": 79.8}, "ground_state": {"method": "r²SCAN", "program": "dft", "energy_above_hull_meV_per_atom": 101, "band_gap_eV": 3.81, "magnetic_order": "none"}, "notes_on_the_results": {"notes": ["With 2% less and more volume (steps of 0.02 in ln V), and the shape and atoms relaxed, the pressure changes by +1.57 and −1.62 GPa, which is a bulk modulus of 79.8 GPa. Each 1% of volume changes a by 0.30%, b by 0.19% and c by 0.34%, and the angles too.", "The r²SCAN gap changes by +54 meV when squeezed and by −63 meV when stretched. Those make no single slope. The squeezed side alone gives a dE/d ln V of −2.68 eV and the stretched side −3.14, and neither counts as a result.", "The least direct gap changes by +68 meV when squeezed and by −74 meV when stretched, so its dE/d ln V is −3.54 eV and its dE/dP is 44.4 meV per GPa."]}, "run_times": {"this_property": ["r²SCAN relaxation in a fixed cell, 7 runs (12 atoms, 245 k-points): from 13 s (3 steps) to 27 s (7 steps) on 16 vCPUs (AMD EPYC), summing to 2.1 min.", "r²SCAN single point with band energies, 3 runs (12 atoms, 60 k-points, bands at 83 k-points): 18 to 19 s each on 4 vCPUs (AMD EPYC), summing to 56 s.", "Together these used 38 vCPU-minutes."]}}